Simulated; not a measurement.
{"formula": "Pb2InNpBr8", "space_group": "P2/m", "property": "refractive index and optical absorption", "method": {"name": "r²SCAN+rVV10 by independent particles, moved to HSE06's gap, without excitons, local fields, phonons or spin–orbit coupling", "program": "dft", "known_error": "We have no test on magnets, and in our tests on 54 other crystals with direct gaps over 1.2 eV, it missed the refractive index measured below the gap by 3% on average."}, "notes": ["In a magnet one shift for all transitions is crude, and those within an ion's own shell, which colour many such crystals, are missing. With Pb and Np, spin–orbit coupling could lower the edge by anything from almost nothing to about 1.2 eV, and no value from this spectrum is corrected for that. If p, d or f levels of Pb and Np form a band edge, spin–orbit coupling mixes them, which can brighten a weak or forbidden transition, though not one that parity forbids, and can shrink the spread between polarisations. r²SCAN+rVV10 misplaces the f levels of Np, so the transitions from or to them are unreliable.", "Spin–orbit coupling, which is left out, splits a partly filled f shell, and may change the gap and this spectrum markedly.", "The onsets share the error of HSE06's gap. We have no test on such magnets, and in our tests on four magnetic dioxides of actinides HSE06 missed the measured gap by 0.3 eV on average.", "The remaining notes are on the crystal's structure and ground state.", "A partly filled 5f shell has several states in r²SCAN, and a calculation can end in one that is up to 0.1 eV per atom above the lowest, with another gap and another ranking of the magnetic orders.", "The ground state's moments on neptunium are the spins alone, without the orbital moments that spin–orbit coupling brings. The real moments on neptunium, and their order, may be quite different, or they may vanish.", "r²SCAN puts the filled 5f levels of neptunium too high and the empty ones too low, so the real gap may be much wider than r²SCAN's, as it was by 1.5 to 2 eV in our tests of three dioxides.", "With spin–orbit coupling a gap in r²SCAN+rVV10 is usually too narrow, so it needn't be nearer the real one than the gap without.", "r²SCAN+rVV10 can choose the wrong magnetic order, or give one to a crystal that really has none."], "caution": "The crystal's structure or ground state is in some doubt; see the notes after the results.", "values": {"refractive_index_at_long_wavelengths": 2.04, "electronic_permittivity": 4.15, "refractive_index_at_589_nm": 2.12, "refractive_index_at_589_nm_by_polarisation": {"at 33° from c": 2.09, "at 32° from a": 2.11, "along b": 2.15}, "birefringence_at_long_wavelengths": 0.058, "birefringence_at_589_nm": 0.064, "abbe_number": 17, "onset_of_direct_absorption_at_1_per_μm_eV": 3.37, "onset_above_band_gap_eV": 0.7, "onset_of_direct_absorption_at_10_per_μm_eV": 4.1, "direct_absorption_at_589_nm_per_μm": 0, "efficiency_of_an_ideal_solar_cell_0.5_μm_thick_by_direct_absorption_percent": 1.7}, "structure": {"cell": {"a": 6.79, "b": 9.159, "c": 7.097, "beta": 90.81}, "sites": [["Pb", "2i", 0, 0.2452, 0], ["In", "1g", 0.5, 0, 0.5], ["Np", "1h", 0.5, 0.5, 0.5], ["Br", "2m", 0.2435, 0, 0.87], ["Br", "2n", 0.2646, 0.5, 0.8423], ["Br", "4o", 0.2456, 0.2719, 0.3569]], "relaxed_in": "r²SCAN+rVV10", "starting_structure": "a calculated one from the Alexandria database"}, "ground_state": {"method": "r²SCAN+rVV10", "program": "dft", "energy_above_hull_meV_per_atom": 84, "magnetic_order": "antiferromagnetic", "kind_of_order_is_decided_in_this_method": false}, "notes_on_the_results": {"notes": ["Every transition is moved up by 1.14 eV, which makes the least direct gap 2.95 eV, as in HSE06. The band gap in HSE06 is 2.67 eV, and without phonons nothing is absorbed between the two.", "The transition across r²SCAN+rVV10's least direct gap is forbidden or nearly so: its Kane energy 2|p|²/m is under 0.01 eV. The first transition at that point whose mean Kane energy is 1 eV or more lies 1.44 eV higher.", "Direct absorption that is under 1 per μm, but can still matter in a thick piece, begins at the least direct gap of 2.95 eV.", "Some polarisation reaches 1 per μm at 3.27 eV, and at 3.54 eV all of them do, a spread of 0.26 eV. The first polarisation lies at 27° from c and the last at 41° from a, 77° apart.", "Up to 10 eV, the mean ε₂, smoothed by 0.1 eV, has a peak of 7.5 at 6.8 eV.", "Sunlight (AM1.5G) offers 4.3 mA/cm² above the band gap of 2.67 eV, of which a film 500 nm thick on a mirror, with no reflection at its front, absorbs 0.8 by direct transitions. With only the radiative loss of a perfect absorber with that gap, a film's efficiency would be 1.7%.", "The remaining notes are on the crystal's structure and ground state.", "The magnetic order is undecided, since the orders that were compared may have ended in different structures or states.", "Against the structure on which the magnetic orders were first compared, the lowest one's relaxation strains the crystal by up to 1.5%."]}, "run_times": {"this_property": ["HSE06 single point with band energies, 2 runs (24 atoms, 12 k-points, bands at 8 k-points, spin-polarised): 8.3 to 10 min each on 32 vCPUs (AMD EPYC).", "PBEsol+U single point, 2 runs (24 atoms, 4 k-points, spin-polarised): 45 s to 2.1 min each on 4 vCPUs (Intel Xeon).", "PBEsol+U single point (24 atoms, 4 k-points, spin-polarised): 85 s on 16 vCPUs (Intel Xeon).", "PBEsol+U search for the lowest filling of the orbitals (24 atoms, 4 k-points, spin-polarised, light settings): 6.1 min on 4 vCPUs (Intel Xeon).", "r²SCAN+rVV10 single point with independent-particle optics, 2 runs (24 atoms, 56 k-points, spin-polarised): 3.6 min (1 k-point for the optics, 74 empty bands) and 72 min (173 empty bands, k·p interpolation between the k-points) on 16 vCPUs (Intel Xeon).", "Together these used 31 vCPU-hours."]}}